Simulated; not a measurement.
{"series": "Er on Ba's site in different crystals", "what_changes": "the host, in order of its band gap", "about": "These values are gathered from the members' own records, and the series may have further members that aren't given here. A pair of members is compared in the methods that have both. The methods disagree on it if two put it in opposite orders, each by more than any stated margin, and it's otherwise too close to tell if one is within that margin. Signs are counted likewise. A percentage is null where the mean size is within the margin. Agreement between methods doesn't show that they're right.", "quantities": [{"quantity": "the donor level, at which it stops being positive, in eV below the conduction-band bottom", "methods_and_checks": ["Each member is one guest atom in a supercell at one k-point, corrected for the cell's size, and usually by a larger cell in r²SCAN, which in narrow gaps has four. With VASP its structures were searched for in PBEsol and relaxed in r²SCAN, with rVV10 where that is named. The hybrids HSE06 and DD-RSH-CAM, in our DFT code, start mainly from those and from each other's, and r²SCAN's levels are set against HSE06's band edges, so the three aren't independent. Spin–orbit coupling is left out. Where an element has several sites, members may be on different ones. A value that isn't settled is left out, and the members' own records have further doubts. On 104 measured levels r²SCAN was 14% of the gap off on average, which passed our mark. It missed on 3d metals on a site and in Ge. On 105 measured levels HSE06 was 13% of the gap off on average, which passed our mark. It missed on 3d metals on a site, on interstitials and in Ge. On 98 measured levels DD-RSH-CAM was 16% of the gap off on average, which passed our mark. It missed on 3d metals on a site, on interstitials, in Ge, on single acceptors, on interstitial hydrogen and on 3d metals. The tests of the method as it's run here weren't blind: the calculation, and our rules for which values count, were refined after results on those cases had been seen, though nothing was fitted to them. In earlier blind tests against measurement, all three passed our mark on hydrogen and missed it on single donors, and r²SCAN passed it on 3d metals and missed it on single acceptors. A level in the gap is never negative, so the tally of signs says nothing here."], "members": [{"member": "BaTiO3 (P4mm)", "note": "A hydrogen-like model gives it in r²SCAN. The host is probably unstable at 0 K. Its 4f electrons are held in the core.", "r²SCAN": 0.0, "HSE06": 0.01, "DD-RSH-CAM": 0.65}, {"member": "BaTiO3 (R3m)", "note": "It isn't settled in r²SCAN. Its 4f electrons are held in the core.", "HSE06": 0.58, "DD-RSH-CAM": 1.29}], "agreement": {"margin": 0.05, "all methods": {"on_each_member's_sign": {"agree": 1, "disagree": 0, "too_close_to_tell": 1}, "on_each_pair's_order": {"agree": 1, "disagree": 0}}, "DD-RSH-CAM against HSE06": {"on_each_member's_sign": {"agree": 1, "disagree": 0, "too_close_to_tell": 1}, "on_each_pair's_order": {"agree": 1, "disagree": 0}, "mean_difference": 0.675, "mean_absolute_difference_as_percent_of_the_mean_size": 228.8, "mean_absolute_difference_in_changes_between_members_as_percent_of_their_mean_size": 12.3}}}, {"quantity": "formation energy from the elements at 0 K, with the Fermi level in mid-gap, in eV", "methods_and_checks": ["The guest comes from its element at 0 K, and any atom that it replaces returns to its own, so no compound limits their chemical potentials. The Fermi level is in the middle of HSE06's gap, and each method has its own lowest charge there. The elements have r²SCAN's structures and magnetic orders in each method, but for weak moments and moves worth under 0.05 eV, and any change that r²SCAN found in a larger supercell is added in each. Unless it's noted otherwise, the r²SCAN and rev-vdW-DF2 values are VASP's, shifted by our DFT code's difference from it on single points in r²SCAN. The HSE06 value comes from the same code and supercells as its levels, with no dispersion forces. The rev-vdW-DF2 value comes from single points in VASP on r²SCAN's structures and spins, at each charge within 0.5 eV of the lowest in r²SCAN. HSE06's and rev-vdW-DF2's formation energies haven't been checked against measurements."], "members": [{"member": "BaTiO3 (P4mm)", "note": "The shift of VASP's values is 0.33 eV upwards. The 4f electrons of Er are held in the core, in the metal too, which may move all these values alike by some tenths of an eV. The host is probably unstable at 0 K. Its 4f electrons are held in the core.", "r²SCAN": -1.78, "HSE06": -1.92, "rev-vdW-DF2": -1.4}, {"member": "BaTiO3 (R3m)", "note": "The shift of VASP's values is 0.34 eV upwards. The 4f electrons of Er are held in the core, in the metal too, which may move all these values alike by some tenths of an eV. Its 4f electrons are held in the core.", "r²SCAN": -1.35, "HSE06": -1.43, "rev-vdW-DF2": -0.99}], "agreement": {"margin": 0.1, "all methods": {"on_each_member's_sign": {"agree": 2, "disagree": 0}, "on_each_pair's_order": {"agree": 1, "disagree": 0}}, "HSE06 against r²SCAN": {"on_each_member's_sign": {"agree": 2, "disagree": 0}, "on_each_pair's_order": {"agree": 1, "disagree": 0}, "mean_difference": -0.11, "mean_absolute_difference_as_percent_of_the_mean_size": 7.0, "mean_absolute_difference_in_changes_between_members_as_percent_of_their_mean_size": 14.0}, "rev-vdW-DF2 against r²SCAN": {"on_each_member's_sign": {"agree": 2, "disagree": 0}, "on_each_pair's_order": {"agree": 1, "disagree": 0}, "mean_difference": 0.37, "mean_absolute_difference_as_percent_of_the_mean_size": 23.6, "mean_absolute_difference_in_changes_between_members_as_percent_of_their_mean_size": 4.7}}}]}